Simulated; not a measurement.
{"property": "binding energies and charge levels of a defect pair", "host": "wurtzite BeO", "formula": "BeO", "space_group": "P6_3mc", "defect": "F on a site of O next to Li on a site of Be", "symbol": "F_O–Li_Be", "method": "The defects' values and the gaps are calculated by DFT, and not measured. The main ones are the hybrid HSE06's, with PBE0's and r²SCAN's beside them where those were obtained. The program is the DFT code, a plane-wave PAW code, at 420 eV, with one mean-value k-point in each supercell. In every functional the cell is held at r²SCAN's lattice, and the host's sites and the distances between them are r²SCAN's. At each charge r²SCAN relaxed many starts in the small cell (sites, bonds made or broken, spins and random moves), and the best of those in the main cell. HSE06 then relaxed the best few at the charges that might be stable, with further starts where a carrier might settle on one atom. PBE0, whose gap is wider, relaxed HSE06's lowest states again. Charged cells have Kumagai and Oba's correction (Phys. Rev. B 89, 195205), by our own code, with the static permittivity. Band edges are the perfect crystal's in the same functional, a hybrid's from a coarse mesh plus r²SCAN's change to a fine one, and they aren't shifted to the measured gap. As a check of the size, r²SCAN's lowest structures were relaxed again in the large cell. There is no spin–orbit coupling, dispersion term or vibrational energy. Each run's spin is collinear and fixed. Open shells with no net spin were tried only on dangling bonds in a covalent crystal, or where some moments had turned over by themselves. Holes on separate anions were mostly tried only with parallel spins, so their net spin is undecided.", "known_error": "Against 60 measured levels of pairs, most of them in Si and none a deep one in an oxide, this method's HSE06 missed by 0.09 eV on average and by at most 0.42, so close levels or spins may be in the wrong order, and 14 of the 60 came out metastable or at or beyond a band's edge. Against 18 measured binding energies HSE06 missed by 0.21 eV on average and by at most 0.74, nearly always binding too strongly. Other functionals' values weren't checked against measurements. Levels in wide-gap oxides and nitrides are probably less sure, since they move with the share of exact exchange. The large cell moved about 95% of r²SCAN's levels and bindings by 0.09 eV or less, though it tends to move a layered host's further. Searching 61 defects again, with three times the random moves, found a lower state in HSE06 for 5 of them, by 0.2 to 0.5 eV, and at 7 of 183 stable charges.", "definitions": "The two parts are nearest neighbours of their kinds of site, and an interstitial lies beside its partner or on an atom beside it. A binding energy is the separate parts' energy less the pair's, so it's positive where they attract. At a fixed charge the parts share it in the cheapest way that their counted states allow, which may leave a hole (h⁺) or an electron (e⁻) to the crystal. At a given Fermi level each has its own stable charge, and electrons come and go at that level. A neutral defect is the lowest of its neutral state and its charged ones with their carriers given to the crystal, at the band's edge or self-trapped. Each charge has the lowest sites, shape and spin that were found for it, so a level may join states on unlike sites. Levels are thermodynamic. Stable charges, structures and unlabelled values are HSE06's. A level at or just beyond an edge is of a localised state, and may lie inside the real gap, above all where HSE06's is too narrow. Another functional's values are for the same charges, from its own valence band, and may lie outside its own gap. They're left out where no such state was obtained in it, or its lowest isn't counted. A state isn't counted if a carrier has over 30% of its weight spread on the far half of the atoms, so shallow, hydrogen-like levels are missing, and such a donor or acceptor shows as charged across the gap. Nor is one in which the host breaks down at an extreme charge, by joining its anions with more holes than the parts bring or by further atoms leaving their sites, though most that have a milder charge's shape do count, as do most pairs with v_O at +2. Such states weren't searched in full. A state's energy is its cell's less the perfect cell's, with its electrons exchanged at the valence band's top and no reservoir for its atoms. Its nearest atoms are in Å from its middle. An atom's moment is the spin in its share of the cell, which can be a neighbour's dangling bond's. A small v is a vacancy.", "notes_with_values_in_HSE06_unless_they_name_another_method": ["Some of these results are doubtful; see the notes after them."], "band_gap_eV": {"HSE06": 9.58, "PBE0": 10.33, "r2SCAN": 8.55}, "binding_energies": {"at_fixed_charge": [{"reaction": "F_O(+1) + Li_Be(0) → F_O–Li_Be(+1)", "binding_eV": {"HSE06": 0.58, "PBE0": 0.58, "r2SCAN": 0.68, "r2SCAN_in_the_large_cell": 0.71}}, {"reaction": "F_O(+1) + Li_Be(-1) → F_O–Li_Be(0)", "binding_eV": {"HSE06": 1.24, "PBE0": 1.24, "r2SCAN": 1.24, "r2SCAN_in_the_large_cell": 1.24}}, {"reaction": "F_O(-1) + Li_Be(-1) → F_O–Li_Be(-2)", "binding_eV": {"HSE06": -0.25, "PBE0": -0.25, "r2SCAN": -0.23, "r2SCAN_in_the_large_cell": -0.23}}], "by_fermi_level_in_HSE06": [{"fermi_level": "the valence band's top", "reaction": "F_O(+1) + Li_Be(+1) + e⁻ → F_O–Li_Be(+1)", "binding_eV": {"HSE06": 0.49}}, {"fermi_level": "mid-gap", "reaction": "F_O(+1) + Li_Be(-1) → F_O–Li_Be(0)", "binding_eV": {"HSE06": 1.24}}, {"fermi_level": "the conduction band's bottom", "reaction": "F_O(-3) + Li_Be(-1) → F_O–Li_Be(-2) + 2 e⁻", "binding_eV": {"HSE06": -1.58}}], "between_neutral_defects_in_HSE06": {"binding_eV": {"HSE06": 8.58}, "with_their_carriers_in_the_crystal": []}, "further_apart_in_r2SCAN": {"charge": 0, "about": "Some pairings beyond nearest neighbours, on the nearest pair's kinds of site, each relaxed once at its spin, with no search. A negative energy means that it's bound more strongly.", "pairings": [{"sites_apart_Å": 2.72, "energy_above_the_nearest_pair_eV": {"r2SCAN": 0.52}}, {"sites_apart_Å": 3.15, "energy_above_the_nearest_pair_eV": {"r2SCAN": 0.62}}, {"sites_apart_Å": 3.16, "energy_above_the_nearest_pair_eV": {"r2SCAN": 0.63}}, {"sites_apart_Å": 3.83, "energy_above_the_nearest_pair_eV": {"r2SCAN": 0.66}}]}}, "stable_charges_in_HSE06": [1, 0, -2], "charge_transition_levels": [{"transition": "(+1/0)", "above_valence_band_eV": {"HSE06": 0.22, "PBE0": 0.6, "r2SCAN": -0.2, "r2SCAN_in_the_large_cell": -0.14}, "below_conduction_band_in_HSE06_eV": 9.35}, {"transition": "(0/-2)", "above_valence_band_eV": {"HSE06": 8.55, "PBE0": 8.94, "r2SCAN": 7.81, "r2SCAN_in_the_large_cell": 7.8}, "below_conduction_band_in_HSE06_eV": 1.03}], "levels_of_metastable_charges_between": [{"transition": "(0/-1)", "above_valence_band_eV": {"HSE06": 9.05, "r2SCAN": 8.27}, "below_conduction_band_in_HSE06_eV": 0.53}, {"transition": "(-1/-2)", "above_valence_band_eV": {"HSE06": 8.05, "r2SCAN": 7.36}, "below_conduction_band_in_HSE06_eV": 1.53}], "parts_alone": {"F_O": {"stable_charges_in_HSE06": [1, -1, -3], "charge_transition_levels": [{"transition": "(+1/-1)", "above_valence_band_eV": {"HSE06": 7.81, "PBE0": 8.19, "r2SCAN": 7.08, "r2SCAN_in_the_large_cell": 7.07}, "below_conduction_band_in_HSE06_eV": 1.77}, {"transition": "(-1/-3)", "above_valence_band_eV": {"HSE06": 8.91, "PBE0": 9.3, "r2SCAN": 8.18, "r2SCAN_in_the_large_cell": 8.2}, "below_conduction_band_in_HSE06_eV": 0.67}], "levels_of_metastable_charges_between": [{"transition": "(+1/0)", "above_valence_band_eV": {"HSE06": 8.22, "PBE0": 8.62, "r2SCAN": 7.44, "r2SCAN_in_the_large_cell": 7.44}, "below_conduction_band_in_HSE06_eV": 1.35}, {"transition": "(0/-1)", "above_valence_band_eV": {"HSE06": 7.39, "PBE0": 7.77, "r2SCAN": 6.71, "r2SCAN_in_the_large_cell": 6.7}, "below_conduction_band_in_HSE06_eV": 2.19}, {"transition": "(-1/-2)", "above_valence_band_eV": {"HSE06": 9.42, "PBE0": 9.81, "r2SCAN": 8.6, "r2SCAN_in_the_large_cell": 8.58}, "below_conduction_band_in_HSE06_eV": 0.15}, {"transition": "(-2/-3)", "above_valence_band_eV": {"HSE06": 8.4, "PBE0": 8.79, "r2SCAN": 7.77, "r2SCAN_in_the_large_cell": 7.83}, "below_conduction_band_in_HSE06_eV": 1.18}]}, "Li_Be": {"stable_charges_in_HSE06": [1, 0, -1], "charge_transition_levels": [{"transition": "(+1/0)", "above_valence_band_eV": {"HSE06": 0.1, "PBE0": 0.47, "r2SCAN": -0.18, "r2SCAN_in_the_large_cell": -0.15}, "below_conduction_band_in_HSE06_eV": 9.48}, {"transition": "(0/-1)", "above_valence_band_eV": {"HSE06": 0.88, "PBE0": 1.26, "r2SCAN": 0.36, "r2SCAN_in_the_large_cell": 0.39}, "below_conduction_band_in_HSE06_eV": 8.69}]}}, "states": [{"method": "HSE06", "charge": 2, "stable_for_fermi_levels_eV": null, "net_spin_μB": 2, "structure": "One Li lies on a 4-fold site of Be, with 1 F at 1.77 Å and 3 O at 1.78 to 1.93 Å. One F lies on a 4-fold site of O, with 1 Li at 1.77 Å and 3 Be at 1.77 to 1.78 Å. Those two atoms are 1.76 Å apart. Its largest moments, in μB, are 0.71 on O and 0.70 on O.", "energy_eV": {"HSE06": -350.809}, "of_which_Kumagai_Oba_correction_eV": 0.915}, {"method": "HSE06", "charge": 1, "stable_for_fermi_levels_eV": [0.0, 0.22], "net_spin_μB": 1, "structure": "One F lies on a 4-fold site of O, with 3 Be at 1.73 to 1.86 Å and 1 Li at 1.78 Å. One Li lies on a 4-fold site of Be, with 3 O at 1.74 to 2.10 Å and 1 F at 1.78 Å. Those two atoms are 1.78 Å apart. Its largest moments, in μB, are 0.74 on O.", "energy_eV": {"HSE06": -351.306}, "of_which_Kumagai_Oba_correction_eV": 0.224, "nearest_atoms": ["F -0.76 -0.44 -0.17", "Li 0.76 0.44 0.17", "Be -2.09 0.49 0.41", "Be -0.62 -2.06 0.41", "O 2.22 -0.43 -0.18", "O 0.73 2.14 -0.18", "Be -0.62 -0.36 -2.03", "O 0.75 0.43 2.28"], "next_state_found": {"method": "HSE06", "higher_by_eV": {"HSE06": 0.04}, "net_spin_μB": 1, "structure": "One F lies on a 4-fold site of O, with 3 Be at 1.73 to 1.79 Å and 1 Li at 1.79 Å. One Li lies on a 4-fold site of Be, with 3 O at 1.75 to 2.00 Å and 1 F at 1.79 Å. Those two atoms are 1.79 Å apart. Its largest moments, in μB, are 0.73 on O."}}, {"method": "HSE06", "charge": 0, "stable_for_fermi_levels_eV": [0.22, 8.55], "net_spin_μB": 0, "structure": "One F lies on a 4-fold site of O, with 3 Be at 1.74 to 1.78 Å and 1 Li at 1.86 Å. One Li lies on a 4-fold site of Be, with 3 O at 1.78 to 1.80 Å and 1 F at 1.86 Å. Those two atoms are 1.86 Å apart.", "energy_eV": {"HSE06": -351.081}, "of_which_Kumagai_Oba_correction_eV": 0, "nearest_atoms": ["F -0.77 -0.44 -0.29", "Li 0.77 0.44 0.29", "Be -0.64 -2.06 0.33", "Be -2.10 0.47 0.34", "O 2.19 -0.45 -0.30", "O 0.71 2.12 -0.30", "Be -0.63 -0.37 -2.07", "O 0.71 0.41 2.09"], "next_state_found": {"method": "HSE06", "higher_by_eV": {"HSE06": 0.05}, "net_spin_μB": 0, "structure": "One F lies on a 4-fold site of O, with 3 Be at 1.75 Å and 1 Li at 1.89 Å. One Li lies on a 4-fold site of Be, with 3 O at 1.78 Å and 1 F at 1.89 Å. Those two atoms are 1.89 Å apart."}}, {"method": "HSE06", "charge": -1, "stable_for_fermi_levels_eV": null, "net_spin_μB": 1, "structure": "One F lies 0.58 Å from a 4-fold site of O, with 2 Be at 1.53 to 1.61 Å and 1 Li at 1.78 Å. One Li lies on a 4-fold site of Be, with 1 F at 1.78 Å and 3 O at 1.80 to 1.84 Å. Those two atoms are 1.78 Å apart. Its largest moments, in μB, are 0.40 on Be and 0.12 on F.", "energy_eV": {"HSE06": -342.03}, "of_which_Kumagai_Oba_correction_eV": 0.253}, {"method": "HSE06", "charge": -2, "stable_for_fermi_levels_eV": [8.55, 9.58], "net_spin_μB": 0, "structure": "One F lies 0.83 Å from a 4-fold site of O, with 2 Be at 1.50 to 1.62 Å and 1 Li at 1.77 Å. One Li lies on a 4-fold site of Be, with 1 F at 1.77 Å, 3 O at 1.80 to 1.85 Å and 1 Be at 2.35 Å. Those two atoms are 1.77 Å apart. Of the host's other atoms, these have drawn together: Be–Be from 2.69 to 2.23 Å, Be–Be from 2.68 to 2.08 Å and Be–Be from 2.68 to 2.04 Å. Of the host's other atoms, these have drawn apart: O–Be from 1.64 to 2.26 Å and Be–O from 1.65 to 2.31 Å.", "energy_eV": {"HSE06": -333.981}, "of_which_Kumagai_Oba_correction_eV": 0.993, "nearest_atoms": ["F -0.71 -0.07 -0.52", "Li 0.71 0.07 0.52", "Be -0.64 -0.60 -1.92", "Be -1.82 -0.35 0.63", "O 2.19 -0.78 -0.06", "O 0.72 0.05 2.34", "O 0.74 1.83 -0.06", "O -2.05 0.11 -2.33"], "next_state_found": {"method": "HSE06", "higher_by_eV": {"HSE06": 0.06}, "net_spin_μB": 0, "structure": "One F lies 0.83 Å from a 4-fold site of O, with 2 Be at 1.59 to 1.64 Å and 1 Li at 1.71 Å. One Li lies 0.32 Å from a 4-fold site of Be, with 1 F at 1.71 Å and 3 O at 1.78 to 1.80 Å. Those two atoms are 1.71 Å apart. Of the host's other atoms, these have drawn together: Be–Be from 2.69 to 2.26 Å, Be–Be from 2.68 to 2.07 Å and Be–Be from 2.68 to 2.03 Å. Of the host's other atoms, these have drawn apart: O–Be from 1.64 to 2.22 Å and Be–O from 1.65 to 2.32 Å."}}], "search": {"charges_tried": [-6, -5, -4, -3, -2, -1, 0, 1, 2], "r2SCAN_relaxations_in_the_small_cell": 482, "r2SCAN_relaxations_in_the_main_cell": 53, "HSE06_relaxations": 27}, "host_crystal": {"lattice": "relaxed in r²SCAN", "primitive_cell_Å": ["2.6903 0.0000 0.0000", "-1.3452 2.3299 0.0000", "0.0000 0.0000 4.3696"], "atoms_Å": ["Be 0.0000 1.5532 0.0005", "Be 1.3452 0.7766 2.1854", "O 0.0000 1.5532 1.6512", "O 1.3452 0.7766 3.8360"], "static_permittivity_in_r2SCAN_xx_yy_zz": [6.7, 6.7, 7.5], "supercells": {"small": {"atoms": 104, "nearest_image_Å": 9.7}, "main": {"atoms": 224, "nearest_image_Å": 12.5, "matrix": [[-3, -5, 1], [-5, -3, -1], [4, 1, -2]], "k_point": [0.105, -0.188, -0.333]}, "large": {"atoms": 456, "nearest_image_Å": 16}}}, "notes_on_the_results": {"notes_with_values_in_HSE06_unless_they_name_another_method": ["As the cell gives it, F_O–Li_Be would also take the charge -4 within 0.3 eV of the conduction band. That isn't counted, as those electrons may be the host's own, and so may those of any level as near to that band.", "F_O(-3) has more electrons than such parts usually hold, near the conduction band, so some may be the host's own.", "As the cell gives it, F_O would also take the charge -5 within 0.3 eV of the conduction band. That isn't counted, as those electrons may be the host's own, and so may those of any level as near to that band."]}, "run_times": ["search of many r²SCAN relaxations, four at a time, in the small cell, 12 runs (104 atoms): 468 to 1,326 s each on 16 vCPUs (AMD EPYC, Intel Xeon).", "r²SCAN relaxation, in the main cell, 58 runs: 31 to 322 s each on 8 vCPUs (AMD EPYC, Intel Xeon).", "HSE06 band edges, in the primitive cell (4 atoms): 8 s on 32 vCPUs (AMD EPYC).", "r²SCAN band edges, in the primitive cell, 2 runs (4 atoms): 6 to 8 s each on 32 vCPUs (AMD EPYC).", "HSE06 relaxation, in the main cell, 28 runs: 5 to 17 s each on one H100.", "r²SCAN relaxation, in the large cell, 5 runs: 4 to 18 s each on one H100.", "PBE0 relaxation, in the main cell, 5 runs: 5 to 8 s each on one H100.", "PBE0 band edges, in the primitive cell (4 atoms): 6 s on 32 vCPUs (AMD EPYC)."]}